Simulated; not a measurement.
{"formula": "Sr2PdAu7", "space_group": "P-4m2", "property": "orbital make-up of the electronic states", "method": {"name": "r²SCAN, with Löwdin's projections of the states", "program": "our DFT code", "known_error": "In our tests on 61 crystals, our DFT code and VASP agreed within 0.05 eV on a centre and 1 point on a share nine times in ten, but another choice of orbitals often changes a share by 10 to 60% of itself, and typically moves a centre by 0.1 eV, or by 0.3 for an early metal's d and 0.7 for a metal's p."}, "notes": ["Our DFT code projects the states on free atoms' orbitals, made orthogonal by Löwdin's method, and our own script averages over energy, so counts and shares are approximate.", "A shell's centre is the mean energy of the middle 80% of its filled states, over all its element's atoms, and its marks are the means around their 10% and 90% points. Its count includes its share of the bonds, so a formally empty shell has one too.", "Energies are from the Fermi level, and states are counted down to −12 eV. A shell may have gaps between its marks, so its centre is a mean and needn't be a level. Weight in a distant band can pull a mark far out, and the centre too.", "Densities of states are of both spins, and are converged to about 5%, except beside narrow peaks and in dips. Those at the Fermi level are averaged over about 0.1 eV, so beside a steep edge they take in its tail.", "The empty d shell of Sr is projected on for the shares, and not for the counts.", "The d shell of Sr is wide enough to take in part of the neighbours' states, so its weight at the Fermi level can be too high.", "These states are calculated without spin–orbit coupling, which would split Au 5d."], "caution": "Some of these results are doubtful; see the notes after them.", "values": {"filled_shells": {"Pd 4d": {"electrons_per_atom": 9.5, "centre_eV": -2.09, "lower_mark_eV": -4.7, "upper_mark_eV": -1.2}, "Au 5d": {"electrons_per_atom": 9.8, "centre_eV": -4.35, "lower_mark_eV": -5.8, "upper_mark_eV": -2.5}}, "states_at_the_fermi_level_per_eV_per_atom": 0.2, "mean_states_per_eV_per_atom_in_ranges_from_the_fermi_level": {"−1.5 to 0 eV": 0.41, "−0.3 to 0 eV": 0.24, "0 to 0.3 eV": 0.16, "0 to 1.5 eV": 0.37}, "shares_at_the_fermi_level_percent": {"Sr 4d": 18, "Au 5d": 17, "Pd 4d": 8, "the rest": 57}, "states_at_the_fermi_level_per_eV_per_atom_of_its_element": {"Sr 4d": 0.18, "Pd 4d": 0.16, "Au 5d": 0.05}}, "structure": {"cell": {"a": 4.148, "c": 12.796}, "sites": [["Sr", "2g", 0, 0.5, 0.2412], ["Pd", "1a", 0, 0, 0], ["Au", "1b", 0.5, 0.5, 0], ["Au", "1c", 0.5, 0.5, 0.5], ["Au", "1d", 0, 0, 0.5], ["Au", "2g", 0, 0.5, 0.6489], ["Au", "2g", 0, 0.5, 0.857]], "relaxed_in": "r²SCAN", "starting_structure": "a calculated one from the Alexandria database"}, "ground_state": {"method": "r²SCAN", "program": "our DFT code", "energy_above_hull_meV_per_atom": 65, "magnetic_order": "none"}, "notes_on_the_results": {"notes": ["Within 1.5 eV of the Fermi level the density of states, per eV and atom and averaged over about 0.1 eV, is highest (1.65) at the lower end of that range. Within 1.5 eV of the Fermi level it is lowest (0.15) at +0.15 eV.", "The rest of the states lies in shells that aren't named, such as most elements' outer s, or in no orbital, as between the atoms. At the Fermi level it is so large that the named shells are a poor description. Most metals' empty p shells aren't projected on, so their neighbours' counts and shares take in part of that weight."]}, "run_times": {"this_property": ["Our DFT code, r²SCAN single point with density of states, 2 runs (10 atoms, 243 k-points, 1,536-point k-mesh for the density of states): 57 to 58 s each on 16 vCPUs (Intel Xeon).", "Of these, the runs added for the analysis of the shells (methods run: r²SCAN) used 15 vCPU-minutes.", "Of these, the runs added for the analysis of the Fermi level (methods run: r²SCAN) used 15 vCPU-minutes.", "A calculation may also rest on runs that weren't added for it."]}}